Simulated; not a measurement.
{"what": "the Si 2p and O 1s XPS lines at a defect", "defect": "a vacancy of O", "place": "2.7 Å into the amorphous SiO₂ from interface 1, strained Si₀.₇₅Ge₀.₂₅(001) under SiO₂", "stack": "SiO₂ on strained Si₀.₇₅Ge₀.₂₅(001)", "series": ["XPS lines: the vacancy at site 204 in a stack of SiO₂ on Si(001) (model 3), and in stacks of the same bonding, by the channel's share of Ge", "XPS lines: the O vacancy in a stack of SiO₂ on strained Si₀.₇₅Ge₀.₂₅(001), by its depth at interface 1, strained Si₀.₇₅Ge₀.₂₅(001) under SiO₂"], "model": "The clean cell has 208 atoms and is 10.9 × 10.9 Å in the plane. It repeats 18 Å of Si₀.₇₅Ge₀.₂₅ and 12 Å of amorphous SiO₂, with no vacuum. In the plane the Si₀.₇₅Ge₀.₂₅ has r²SCAN's lattice constant of Si (a = 5.444 Å). The alloy is ordered, but its atoms that bond to the film's anions are all Si, and so are those that bear H. Its band edges are those of a 16-atom cell of another order, which in r²SCAN lay within 0.06 eV (about 10% of the gap) of the mean of six random 64-atom ones. The film is one small, fully bonded network of about 2.2 g/cm³, which stands in for the glass. The channel's atoms with one, two and three bonds to O number 2, 5 and 2 at interface 1, and 2, 5 and 0 at interface 2. The cell has the bonds of a model of SiO₂ on Si(001). That is one of 48 networks that were annealed by switching bonds under a model of springs, with six H atoms on chosen sorts of site. The learned potential PET-MAD relaxed the lowest, and r²SCAN chose among eight for a low energy, a clean gap, a small field in the channel and a usual density. The cell was aged until 47 anneals and pushes with PET-MAD proposed nothing that r²SCAN put 0.01 eV lower. r²SCAN then relaxed its atoms and its period. A real interface has many local structures, and this is only one. The disorder of so small a cell leaves a built-in field of about 0.5 V/nm in the film, in HSE06, which shifts its levels with depth. The alloy's order has two planes of pure Si and two of half Ge in turn, which a trend with depth will follow. The three planes beside interface 2 have no Ge.", "method": "XPS binding energies by ΔSCF in VASP 6.6.1, with plane waves to 420 eV and PAW potentials, in the screened hybrid HSE06, the meta-GGA r²SCAN and the GGA PBEsol, each self-consistent. A binding energy is the total energy with one core electron taken from one atom, less the ground state's, with the atoms held. The valence electrons relax about the hole. The hole is spherical and has no spin, and the other core electrons are frozen, so there are no multiplets, spin–orbit splittings, satellites or widths. The structures were relaxed beforehand in our DFT code's HSE06. The runs have the one k-point (¼, ¼, ¼). The electron leaves the cell, and the hole's periodic images are removed by this study's own solution of Komsa and Pasquarello's model, with the layers' calculated optical permittivities. That leaves a lone hole at its nearest interface, with the thick layer on each side going on for ever, and with any layer of under 8.5 Å between them as it is. No layer has free carriers. The defect has the lowest form that a search found near its site, from starts that were built by rule or proposed by learned potentials. It's named as it was built, and its bonds show what it became. Only a few of the added and near atoms have a hole. Most near ones were picked for a bond to an added atom or for the largest change of their potential in our DFT code, so they aren't typical. Each charge has the spin that a search for lower electronic states found in our DFT code, and keeps it with the hole. Of the charges that stayed at the defect, those given are up to three that HSE06 has lowest as the Fermi level crosses the gap of Si₀.₇₅Ge₀.₂₅, with the one at its top, and the neutral one of a bare O vacancy. None under −4 was tried, and those over +4 only for some impurities and added protons. The defect's own images are removed by that model too, with static permittivities, and its cell is lined up with the clean stack at the far atoms. The PAW files are Ge_d_GW, H, O and Si_GW. VASP's warning from BRMIX comes once, as a charged cell's run starts from neutral atoms' densities, and is harmless there. Where mixing didn't settle, a run went on by direct minimisation, and any error from FEXCP is that first try's.", "known_errors": "Against measurements, this study's HSE06 values (r²SCAN's at metals) were off on average by 0.32 eV (28.4%) in 55 shifts of atoms at interfaces or defects (with the right sign in 50 of the 51 of 0.3 eV or more), 0.33 eV (12.1%) in 16 shifts between layers (with the right sign in 16 of the 16 of 0.3 eV or more) and 0.42 eV (42% of a typical shift of 1 eV) in 38 lines counted from another element's or from a metal's Fermi level. Our marks are 25% with nine right signs in ten for each of the first two groups, and 0.5 eV for the third. By those, the first misses. Without GeO₂'s values, whose miss led us to change Ge's PAW file, the first group was 0.29 eV (26.6%) off, and the first misses. 49 more measured values have no calculated one. A measured peak's assignment to a bonding is itself often inferred, and some were measured on another shell, as Ga's and Ge's 3d. Of the shifts in the first two groups, Si's 36 were 0.20 eV (10.8%) off; O's 12 were 0.50 eV (32.1%) off. As a test of the frozen core, HSE06's shifts between gas molecules were set against all-electron ΔSCF in PySCF: Si 2p was, on average over 5 shifts, 0.26 eV (12%) too large; O 1s was, on average over 15 shifts, 0.02 eV (1%) off. In r²SCAN, a cell of twice the area moved six shifts in three clean stacks by up to 0.04 eV (4% of a shift of 1 eV), and a 4 × 4 mesh of k-points by up to 0.01. A shift between two layers includes this model's interface dipole. Its error can only be judged from the band offsets, which have the functional's own error too. Over this study's defects the size checks average 0.02, 0.03 and 0.07 eV at charges 0, ±1 and ±2 (about 9, 3 and 6% of the initial-state changes), though far-reaching forms have none. At ±3 and ±4, where few have one, the correction for the defect's images averages 0.4 eV (25%). No higher charge has one, so those are the least sure. ", "conventions": "A shift is positive where the binding energy is higher, and counts from a layer's mean line in the clean stack: Si 2p from that of the Si₀.₇₅Ge₀.₂₅ and O 1s from that of the amorphous SiO₂. A mean line is that of the layer's regular inner atoms, with their mean initial state and the mean screening of up to three of them. A shift's initial-state part is that of the core's Kohn–Sham level in the ground state, and its final-state part is the rest, which comes from how the hole is screened. Each binding energy is calculated as a difference from the same line in a gas, and put on an absolute scale by the measured Si 2p at 107.3 eV in SiH₄ (as given in Ozaki, arXiv:1607.05544, 2016) and O 1s at 539.9 eV in H₂O (as given in Huang, J. Chem. Theory Comput., 20, 7990, 2024). A shift uses no measured value. The valence edge of Si₀.₇₅Ge₀.₂₅ is its bulk's, at the layer's middle in the clean stack, in each functional's own bands, and a crystal's includes spin–orbit coupling. Its distance from this cell's last filled level is our DFT code's, with r²SCAN's for PBEsol. A measurement from the Fermi level is higher by that level's height over the edge. An IAO charge is an atom's charge in our DFT code's intrinsic atomic orbitals, in HSE06, without the hole. Atoms keep their numbers in the clean stack. A depth counts from the plane that divides two layers, which an interface's own atoms can lie on either side of. Both interfaces are strained Si₀.₇₅Ge₀.₂₅(001) under SiO₂. Added atoms follow the last. A change is an atom's binding energy with the defect, less its own in the clean stack. Places in Å count from the defect's centre, with z across the layers. A size check is what a cell of twice the area, relaxed again, would add to a line's initial-state part, going by the potential at that atom in our DFT code's HSE06. The values don't include it.", "mean_lines_of_the_clean_stack": [{"line": "Si 2p", "layer": "Si₀.₇₅Ge₀.₂₅", "inner_atoms": 56, "of_which_a_hole_counts_in_the_mean": 1, "shift_eV": "the zero", "Si 2p binding energy from the valence edge of Si₀.₇₅Ge₀.₂₅, eV": {"HSE06": 99.41, "r²SCAN": 99.53, "PBEsol": 99.84}, "standard_deviation_of_their_initial_state_shifts_in_PBEsol_eV": 0.09, "slope_of_the_layer's_initial_state_shifts_along_z_in_PBEsol_eV_per_nm": -0.04, "part of the line that is screening by the other layers, in the continuum model, eV": 0.02}, {"line": "Si 2p", "layer": "amorphous SiO₂", "inner_atoms": 17, "of_which_a_hole_counts_in_the_mean": 3, "shift_eV": {"HSE06": 4.19, "r²SCAN": 4.3, "PBEsol": 3.9}, "Si 2p binding energy from the valence edge of Si₀.₇₅Ge₀.₂₅, eV": {"HSE06": 103.6, "r²SCAN": 103.83, "PBEsol": 103.75}, "standard_deviation_of_their_initial_state_shifts_in_PBEsol_eV": 0.22, "slope_of_the_layer's_initial_state_shifts_along_z_in_PBEsol_eV_per_nm": 0.67, "part of the line that is screening by the other layers, in the continuum model, eV": -0.24}, {"line": "O 1s", "layer": "amorphous SiO₂", "inner_atoms": 28, "of_which_a_hole_counts_in_the_mean": 3, "shift_eV": "the zero", "O 1s binding energy from the valence edge of Si₀.₇₅Ge₀.₂₅, eV": {"HSE06": 532.59, "r²SCAN": 532.88, "PBEsol": 533.03}, "standard_deviation_of_their_initial_state_shifts_in_PBEsol_eV": 0.15, "slope_of_the_layer's_initial_state_shifts_along_z_in_PBEsol_eV_per_nm": 0.67, "part of the line that is screening by the other layers, in the continuum model, eV": -0.24}], "the_same_atoms_in_the_clean_stack": [{"atom": "Si131", "place": "1.2 Å into the amorphous SiO₂ from interface 1", "bonds_angstrom": {"O190": 1.61, "O204": 1.615, "O196": 1.623, "O191": 1.629}, "iao_charge": 1.83, "Si 2p shift, eV": {"HSE06": 3.76, "r²SCAN": 3.86, "PBEsol": 3.46}, "parts_of_PBEsol's_shift_eV": {"initial_state": 1.59, "final_state": 1.87}}, {"atom": "Si134", "place": "3.6 Å into the amorphous SiO₂ from interface 1", "bonds_angstrom": {"O145": 1.605, "O204": 1.615, "O192": 1.621, "O179": 1.622}, "iao_charge": 1.84, "Si 2p shift, eV": {"HSE06": 3.84, "r²SCAN": 3.95, "PBEsol": 3.58}, "parts_of_PBEsol's_shift_eV": {"initial_state": 1.26, "final_state": 2.32}}, {"atom": "O192", "place": "3.0 Å into the amorphous SiO₂ from interface 1", "bonds_angstrom": {"Si134": 1.621, "Si138": 1.625}, "bond_angles_degrees": [132], "iao_charge": -0.92, "O 1s shift, eV": {"HSE06": -0.17, "r²SCAN": -0.17, "PBEsol": -0.18}, "parts_of_PBEsol's_shift_eV": {"initial_state": -0.07, "final_state": -0.11}}], "with_the_defect": [{"charge": "0", "net_spin_moment_mu_B": 0, "Fermi levels at which our DFT code's HSE06 has it lowest of the charges that stayed at the defect, in eV over the valence edge of Si₀.₇₅Ge₀.₂₅ where that layer comes nearest, in a gap of 0.91 eV": [0.0, 0.91], "place": "2.7 Å into the amorphous SiO₂ from interface 1", "new_bonds_angstrom": {"Si131–Si134": 2.41}, "atoms_with_a_hole": [{"atom": "Si131", "which": "1.5 Å from the defect's centre", "place": "1.3 Å into the amorphous SiO₂ from interface 1", "bonds_angstrom": {"O190": 1.631, "O196": 1.633, "O191": 1.649, "Si134": 2.406}, "iao_charge": 1.37, "Si 2p shift, eV": {"HSE06": 3.13, "r²SCAN": 3.18, "PBEsol": 2.87}, "parts_of_PBEsol's_shift_eV": {"initial_state": 1.41, "final_state": 1.46}, "change_eV": {"HSE06": -0.63, "r²SCAN": -0.68, "PBEsol": -0.59}, "parts_of_PBEsol's_change_eV": {"initial_state": -0.18, "final_state": -0.41}, "size_check_eV": 0.01}, {"atom": "Si134", "which": "1.2 Å from the defect's centre", "place": "3.3 Å into the amorphous SiO₂ from interface 1", "bonds_angstrom": {"O145": 1.614, "O179": 1.638, "O192": 1.639, "Si131": 2.406}, "iao_charge": 1.4, "Si 2p shift, eV": {"HSE06": 3.13, "r²SCAN": 3.18, "PBEsol": 2.89}, "parts_of_PBEsol's_shift_eV": {"initial_state": 1.14, "final_state": 1.75}, "change_eV": {"HSE06": -0.72, "r²SCAN": -0.77, "PBEsol": -0.69}, "parts_of_PBEsol's_change_eV": {"initial_state": -0.13, "final_state": -0.56}, "size_check_eV": 0.01}, {"atom": "O192", "which": "2.5 Å from the defect's centre", "place": "2.8 Å into the amorphous SiO₂ from interface 1", "bonds_angstrom": {"Si138": 1.626, "Si134": 1.639}, "bond_angles_degrees": [132], "iao_charge": -0.92, "O 1s shift, eV": {"HSE06": -0.48, "r²SCAN": -0.49, "PBEsol": -0.48}, "parts_of_PBEsol's_shift_eV": {"initial_state": -0.12, "final_state": -0.36}, "change_eV": {"HSE06": -0.31, "r²SCAN": -0.31, "PBEsol": -0.31}, "parts_of_PBEsol's_change_eV": {"initial_state": -0.05, "final_state": -0.26}, "size_check_eV": 0.0}], "near_atoms_angstrom": {"Si134": [-0.21, 1.02, 0.61], "Si131": [-0.41, -0.34, -1.36], "O145": [0.53, 0.59, 1.98], "O190": [0.96, -0.86, -2.06], "O179": [-1.77, 1.34, 1.0], "O192": [0.48, 2.44, 0.17], "O191": [-1.43, -1.64, -1.33], "O196": [-1.04, 0.85, -2.28], "O183": [2.87, -1.04, 1.08], "Si121": [0.51, -0.17, 3.4], "Si126": [2.21, -2.22, 1.98], "O147": [1.27, -1.57, 3.13], "O201": [-3.3, -1.8, 0.37], "O166": [1.4, -3.33, 1.12], "Si125": [-3.01, -2.09, -1.21], "Si138": [-0.16, 3.87, -0.27], "Si122": [-2.45, 2.8, 1.19]}, "PBEsol's initial-state changes of the near atoms' lines, with no hole, eV": {"Si134 2p": -0.13, "Si131 2p": -0.18, "O145 1s": 0.05, "O190 1s": 0.1, "O179 1s": 0.04, "O192 1s": -0.05, "O191 1s": 0.01, "O196 1s": -0.05, "O183 1s": 0.06, "Si121 2p": 0.12, "Si126 2p": 0.05, "O147 1s": 0.01, "O201 1s": -0.05, "O166 1s": 0.04, "Si125 2p": 0.03, "Si138 2p": 0.0, "Si122 2p": 0.03}}], "agreement_of_the_functionals_on_the_changes": {"margin": 0.1, "all methods": {"on_each_atom's_sign": {"agree": 3, "disagree": 0}, "on_each_pair's_order": {"agree": 2, "disagree": 0, "too_close_to_tell": 1}}, "r²SCAN against HSE06": {"on_each_atom's_sign": {"agree": 3, "disagree": 0}, "on_each_pair's_order": {"agree": 2, "disagree": 0, "too_close_to_tell": 1}, "mean_difference": -0.0333, "mean_absolute_difference_as_percent_of_the_mean_size": 6.0, "mean_absolute_difference_in_changes_between_atoms_as_percent_of_their_mean_size": 12.2}, "PBEsol against HSE06": {"on_each_atom's_sign": {"agree": 3, "disagree": 0}, "on_each_pair's_order": {"agree": 2, "disagree": 0, "too_close_to_tell": 1}, "mean_difference": 0.0233, "mean_absolute_difference_as_percent_of_the_mean_size": 4.2, "mean_absolute_difference_in_changes_between_atoms_as_percent_of_their_mean_size": 9.8}}, "median minutes for one hole on 32 CPUs, with each functional starting from the last one's orbitals": {"PBEsol": 3.4, "r²SCAN": 4.1, "HSE06": 20.2}, "run_times": ["single points of the ground state in VASP, in PBEsol, then r²SCAN, then HSE06, 2 runs (207 to 208 atoms): 1,958 to 2,430 s each on 32 vCPUs (AMD EPYC).", "single points with a core hole in VASP, in PBEsol, then r²SCAN, then HSE06, 13 runs (207 to 208 atoms): 1,045 to 2,847 s each on 32 vCPUs (AMD EPYC, Intel Xeon)."]}